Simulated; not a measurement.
{"formula": "Na5ReO6", "space_group": "C2/m", "property": "Seebeck coefficient against doping and temperature", "of": {"carriers": "holes"}, "method": {"name": "Boltzmann equation at a constant relaxation time, on r²SCAN's bands with spin–orbit coupling", "program": "The DFT code and BoltzTraP2 26.3.1", "known_error": "In our only tests with gaps over 1 eV in r²SCAN, on three oxides and TiCoSb, whose gaps reach 2.2 eV, it fell short of all 14 measured coefficients, typically by a third."}, "notes": ["BoltzTraP2 interpolated the bands from 134 k-points that symmetry leaves distinct, and misses further points near the edges by about 1 meV.", "Each mass is that of one parabolic band with as many holes and the same conductivity or Seebeck coefficient.", "The values without an axis are for grains of all orientations side by side. In so low a symmetry the axes are the conductivity's principal ones, which are found anew at each doping and temperature.", "While one sign of carrier conducts, the coefficient depends on how the relaxation time changes with energy, and not on its length. The second set of values has scattering in proportion to the density of states, which in doped crystals missed measurements by more, nearly always falling short, and sometimes had the wrong sign.", "Doping only moves the Fermi level in the static crystal's bands, which is crude at 10²¹ per cm³. Phonon drag and polarons are left out, and whether the crystal can be so doped or so heated isn't calculated.", "The remaining notes are on the crystal's structure and ground state.", "The gap in r²SCAN is typically 20 to 30% too narrow, by our tests."], "caution": "Some of these results are doubtful; see the notes after them.", "values": {"net_doping_per_cm3": [1e+18, 1e+19, 1e+20, 1e+21], "seebeck_coefficient_microvolt_per_K": {"300 K": [872, 674, 476, 278], "600 K": [915, 717, 518, 319], "900 K": [936, 738, 539, 340]}, "seebeck_coefficient_with_scattering_by_density_of_states_microvolt_per_K": {"300 K": [850, 652, 454, 259], "600 K": [937, 740, 542, 345], "900 K": [982, 784, 586, 388]}, "seebeck_coefficient_by_axis_microvolt_per_K": {"best conducting": {"300 K": [871, 673, 474, 276], "600 K": [902, 704, 505, 306], "900 K": [919, 721, 522, 323]}, "second": {"300 K": [861, 662, 464, 266], "600 K": [911, 713, 514, 316], "900 K": [933, 735, 536, 338]}, "third": {"300 K": [900, 702, 503, 306], "600 K": [949, 751, 553, 354], "900 K": [968, 770, 572, 373]}}, "conductivity_over_relaxation_time_1e18_per_ohm_m_s": {"300 K": [0.0016, 0.016, 0.16, 1.5], "600 K": [0.0011, 0.011, 0.11, 1.1], "900 K": [0.00092, 0.0092, 0.092, 0.91]}, "conductivity_over_relaxation_time_by_axis_1e18_per_ohm_m_s": {"best conducting": {"300 K": [0.0024, 0.024, 0.24, 2.3], "600 K": [0.0016, 0.016, 0.16, 1.6], "900 K": [0.0012, 0.012, 0.12, 1.2]}, "second": {"300 K": [0.0016, 0.016, 0.16, 1.5], "600 K": [0.0011, 0.011, 0.11, 1.0], "900 K": [0.00085, 0.0085, 0.085, 0.84]}, "third": {"300 K": [0.00079, 0.0079, 0.079, 0.78], "600 K": [0.00073, 0.0073, 0.073, 0.73], "900 K": [0.00069, 0.0069, 0.069, 0.69]}}, "fermi_level_below_the_valence_band_top_eV": {"300 K": [-0.21, -0.15, -0.09, -0.03], "600 K": [-0.47, -0.35, -0.23, -0.11], "900 K": [-0.73, -0.55, -0.38, -0.19]}, "conductivity_mass_in_electron_masses": {"300 K": [18, 18, 18, 18], "600 K": [25, 25, 25, 25], "900 K": [31, 31, 31, 31]}, "seebeck_mass_in_electron_masses": {"300 K": [19, 19, 19, 18], "600 K": [13, 13, 13, 13], "900 K": [10, 10, 10, 10]}, "highest_power_factor_over_relaxation_time_1e10_W_per_m_K2_s": {"300 K": 12, "600 K": 11, "900 K": 10}, "doping_at_that_power_factor_per_cm3": {"300 K": 1e+21, "600 K": 1e+21, "900 K": 1e+21}, "seebeck_coefficient_at_that_power_factor_microvolt_per_K": {"300 K": 278, "600 K": 319, "900 K": 340}, "gap_of_these_bands_eV": 2.64}, "structure": {"cell": {"a": 5.639, "b": 9.668, "c": 5.564, "beta": 110.62}, "sites": [["Na", "2a", 0, 0, 0], ["Na", "4g", 0, 0.3271, 0], ["Na", "4h", 0, 0.1662, 0.5], ["Re", "2d", 0, 0.5, 0.5], ["O", "4i", 0.2968, 0, 0.7045], ["O", "8j", 0.2088, 0.3613, 0.7136]], "relaxed_in": "r²SCAN", "starting_structure": "a calculated one from the Materials Project"}, "ground_state": {"method": "r²SCAN", "program": "dft", "energy_above_hull_meV_per_atom": 0, "magnetic_order": "none"}, "notes_on_the_results": {"notes": ["The holes are so heavy that they may hop rather than move in bands, which the calculation assumes.", "The bands have a gap of 2.64 eV, against a gap of 2.73 eV without spin–orbit coupling.", "Within 0.3 eV of their top, the valence bands have maxima at the zone-boundary point k = (0.5, 0.5, −0.5) (one valley), at a point near k = (0.57, 0, −0.6) (2 valleys, 0.02 eV lower), at a point near k = (0.24, 1, −0.33) (2 valleys, 0.08 eV lower) and at Γ (one valley, 0.27 eV lower). Here k is in the reciprocal axes of the conventional cell. Valleys with a barrier of under 15 meV between them count as one.", "The highest power factor is sought among the dopings of 10¹⁷ to 10²¹ per cm³ that give the coefficient the carriers' own sign, and leave the Fermi level within 0.5 eV of the gap. At 300, 600 and 900 K it is still rising at one of those limits."]}, "run_times": {"this_property": ["r²SCAN+SOC single point with band energies (12 atoms, 4×4×4 k-mesh, bands at 88 k-points): 16 s on 16 vCPUs (AMD EPYC).", "r²SCAN+SOC single point with band energies (12 atoms, 4×4×4 k-mesh, bands at 78 k-points): 3 s on one H100 GPU.", "BoltzTraP2, band interpolation and Boltzmann transport (12 atoms, 12 bands, 134 irreducible k-points): 7 s on 4 vCPUs (AMD EPYC).", "BoltzTraP2, band interpolation and search for valleys (12 atoms, 12 bands, 134 irreducible k-points): 3 s on 4 vCPUs (AMD EPYC).", "Together these used 4.9 vCPU-minutes and 3 s of an H100."]}}